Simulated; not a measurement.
{"formula": "Sc2O3", "space_group": "Ia-3", "property": "orbital make-up of the electronic states", "method": {"name": "r²SCAN, with Löwdin's projections of the states", "program": "our DFT code", "known_error": "In our tests on 61 crystals, our DFT code and VASP agreed within 0.05 eV on a centre and 1 point on a share nine times in ten, but another choice of orbitals often changes a share by 10 to 60% of itself, and typically moves a centre by 0.1 eV, or by 0.3 for an early metal's d and 0.7 for a metal's p."}, "notes": ["Our DFT code projects the states on free atoms' orbitals, made orthogonal by Löwdin's method, and our own script averages over energy, so counts and shares are approximate.", "A shell's centre is the mean energy of the middle 80% of its filled states, over all its element's atoms, and its marks are the means around their 10% and 90% points. Its count includes its share of the bonds, so a formally empty shell has one too.", "What a shell has below the lowest energy that is counted, as in the 2s bands of N, O and F, is left out, so its count can be short.", "Energies are from the valence-band top, and states are counted down to −12 eV. A shell may have gaps between its marks, so its centre is a mean and needn't be a level. Weight in a distant band can pull a mark far out, and the centre too.", "The shares of the highest filled and the lowest empty state are means over any states that are degenerate with them. Those within 0.3 eV can differ, since a flatter band nearby can outweigh that state.", "The rest of the states lies in shells that aren't named, such as most elements' outer s, or in no orbital, as between the atoms. Most metals' empty p shells aren't projected on, so their neighbours' counts and shares take in part of that weight.", "The d shell of Sc is wide enough to take in part of the neighbours' states, so its weight in the filled states can be too high.", "The remaining notes are on the crystal's structure and ground state.", "The gap in r²SCAN is typically 20 to 30% too narrow, by our tests."], "caution": "The crystal's structure or ground state is in some doubt; see the notes after the results.", "values": {"filled_shells": {"Sc 3d": {"electrons_per_atom": 1.2, "centre_eV": -2.3, "lower_mark_eV": -3.4, "upper_mark_eV": -0.9}, "O 2p": {"electrons_per_atom": 5.0, "centre_eV": -1.81, "lower_mark_eV": -3.2, "upper_mark_eV": -0.5}}, "shares_within_0.3_eV_of_the_valence_band_top_percent": {"O 2p": 94, "Sc 3d": 3, "the rest": 2}, "shares_within_0.3_eV_of_the_conduction_band_bottom_percent": {"Sc 3d": 94, "O 2p": 4, "the rest": 2}, "shares_of_the_highest_filled_state_percent": {"O 2p": 97, "Sc 3d": 1, "the rest": 2}, "shares_of_the_lowest_empty_state_percent": {"Sc 3d": 96, "O 2p": 3, "the rest": 1}}, "structure": {"cell": {"a": 9.836}, "sites": [["Sc", "8a", 0, 0, 0], ["Sc", "24d", 0.2859, 0, 0.25], ["O", "48e", 0.0955, 0.1415, 0.6311]], "relaxed_in": "r²SCAN", "starting_structure": "a measured one from the Crystallography Open Database"}, "ground_state": {"method": "r²SCAN", "program": "our DFT code", "energy_above_hull_meV_per_atom": 0, "magnetic_order": "none"}, "notes_on_the_results": {"notes": ["The remaining notes are on the crystal's structure and ground state.", "Only estimates put some other structures of this formula higher, so one may still be lower. They rest partly on a stored DFT result in ABINIT's r²SCAN, shifted by a fit to the scale of our DFT code's r²SCAN, and partly on a structure that a learned potential relaxed, and DFT didn't."]}, "run_times": {"this_property": ["Our DFT code, r²SCAN single point with density of states (40 atoms, 4×4×4 k-mesh, 8×8×8 k-mesh for the density of states): 24 s on 16 vCPUs (AMD EPYC)."]}}